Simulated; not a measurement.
{"formula": "TiNbNiAu", "space_group": "P4mm", "property": "relaxed structure and formation energy", "method": {"name": "r²SCAN", "program": "our DFT code", "known_error": "On alloys and other crystals with few anions or none in our tests, it missed measured formation enthalpies by 0.05 eV per atom and volumes by 1.5% on average. Its competing phases and elements may have used any of our builds. Put on one zero, their energies agreed within 0.13 meV per atom in nine of ten, but about one magnetic run in fifty ended in another state."}, "notes": ["A learned potential took the relaxation's first steps, and DFT finished it. No distortion of lower symmetry was looked for, except any that an order of spins or orbitals brings, so the crystal may be unstable against one.", "The values with spin–orbit coupling rest on a further run, with no atom moved. All the others leave it out. In our tests on six compounds, our DFT code and VASP differed by 0.01 eV per atom on average in the coupling's effect on the formation energy.", "The hull is built from a list of measured and predicted phases of these elements, in the same method. Most of those were relaxed by a learned potential and then loosely by DFT, which in a few left the potential's cell as it was.", "In our tests the cohesive energies of 22 transition metals missed by 0.4 eV per atom on average, and a compound carries its elements' errors in proportion.", "The states at the Fermi level are averaged over about 0.1 eV.", "Our list of phases has no other structure of this formula, so none was compared."], "values": {"formation_energy_eV_per_atom": -0.303, "energy_above_hull_meV_per_atom": 61, "cohesive_energy_eV_per_atom": 5.1, "band_gap_eV": 0.0, "states_at_fermi_level_per_eV_per_atom": 0.5, "unenhanced_sommerfeld_coefficient_mJ_per_K2_per_mol_of_atoms": 1.18, "density_g_per_cm3": 10.6, "volume_Å3_per_atom": 15.52, "magnetic_order": "none", "formation_energy_with_spin_orbit_eV_per_atom": -0.322, "band_gap_with_spin_orbit_eV": 0.0, "states_at_fermi_level_with_spin_orbit_per_eV_per_atom": 0.5, "dimensions_of_bonding": 3, "is_polar": true, "nearest_neighbours_Å": {"Nb–Ni": 2.59, "Ti–Au": 2.71}, "neighbours": {"Ti": "4 Au at 2.71 Å, 4 Nb at 2.85 Å, 2 Ni at 2.99 and 3.04 Å and 4 Ti at 3.21 Å", "Nb": "4 Ni at 2.59 Å, 2 Au at 2.82 and 3.22 Å, 4 Ti at 2.85 Å and 4 Nb at 3.21 Å", "Ni": "4 Nb at 2.59 Å, 4 Au at 2.75 Å and 2 Ti at 2.99 and 3.04 Å", "Au": "4 Ti at 2.71 Å, 4 Ni at 2.75 Å, 2 Nb at 2.82 and 3.22 Å and 4 Au at 3.21 Å"}, "shortest_distances_of_other_pairs_Å": {"Ni–Ni": 3.21}, "lowest_mixture_of_other_formulas": [{"formula": "Ti2Ni2Au", "space_group": "P4/mbm", "share_of_atoms": 0.463, "formation_energy_eV_per_atom": -0.473, "structure_is_from": "Alexandria"}, {"formula": "Nb2Ni", "space_group": "I4/mcm", "share_of_atoms": 0.194, "formation_energy_eV_per_atom": -0.169, "structure_is_by_analogy": true}, {"formula": "TiAu2", "space_group": "Cmcm", "share_of_atoms": 0.194, "formation_energy_eV_per_atom": -0.489, "structure_is_from": "our own calculations"}, {"formula": "Nb13Au3", "space_group": "Pmmm", "share_of_atoms": 0.148, "formation_energy_eV_per_atom": -0.11, "structure_is_by_analogy": true}], "energy_above_that_mixture_meV_per_atom": 61}, "structure": {"cell": {"a": 3.207, "c": 6.035}, "sites": [["Ti", "1a", 0, 0, 0], ["Nb", "1b", 0.5, 0.5, 0.287], ["Ni", "1a", 0, 0, 0.4957], ["Au", "1b", 0.5, 0.5, 0.754]], "relaxed_in": "r²SCAN", "before_relaxation": {"source": "a calculated one from the Alexandria database", "space_group": "P4mm", "cell": {"a": 3.235, "c": 6.079}, "sites": [["Ti", "1a", 0, 0, 0], ["Nb", "1b", 0.5, 0.5, 0.2827], ["Ni", "1a", 0, 0, 0.4929], ["Au", "1b", 0.5, 0.5, 0.7526]]}}, "notes_on_the_results": {"notes": ["The formation energy is relative to ω-Ti (lower in r²SCAN than its usual form), bcc Nb, ferromagnetic fcc Ni and fcc Au.", "No lower state came from starting with parallel or opposed spins."]}, "run_times": {"relaxation_and_ground_state": ["The learned potential PET-OMat, first guess at the structure, which DFT may not use (4 atoms): 6 s on 4 vCPUs (AMD EPYC).", "Our DFT code, r²SCAN single point, 10 runs: from 7 s (4 atoms, 150 k-points, spin-polarised) to 44 s (8 atoms, 256 k-points, spin-polarised, light settings) on 4 vCPUs (Intel Xeon), summing to 3.1 min.", "Our DFT code, r²SCAN relaxation (4 atoms, 576 k-points, 4 steps): 16 s on 4 vCPUs (Intel Xeon).", "Our DFT code, r²SCAN relaxation (4 atoms, 3,388 k-points, 6 steps): 12 s on 16 vCPUs (AMD EPYC).", "Our DFT code, r²SCAN single point with band energies (4 atoms, 720 k-points, bands at 306 k-points): 26 s on 4 vCPUs (Intel Xeon).", "Our DFT code, r²SCAN single point with density of states (4 atoms, 2,250 k-points): 29 s on 4 vCPUs (Intel Xeon).", "Our DFT code, r²SCAN+SOC single point with density of states (4 atoms, 2,250 k-points): 30 s on 16 vCPUs (Intel Xeon).", "Together these used 29 vCPU-minutes."]}}